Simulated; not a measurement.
{"formula": "CeIrSn", "space_group": "P-62m", "property": "magnetic ground state among collinear orders", "method": {"name": "r²SCAN", "program": "dft", "known_error": "On compounds of Ce, Yb and the actinides in our tests, it told rightly whether a magnet has a net moment or is an antiferromagnet in 29 of 41, and gave moments to 30 of 43 that have no magnetic order."}, "notes": ["The moments are spins alone, and a site's is that within a sphere whose radius is about 0.4 of its atom's shortest bond.", "The values with spin–orbit coupling rest on a further run, with no atom moved and the spins started along c. All the others leave it out. A small change in Ce's spin doesn't show that the coupling matters little.", "r²SCAN leaves the 4f electron of trivalent Ce at the Fermi level, which can make an insulator a metal. A partly filled 4f shell has several states in r²SCAN, and a calculation can end in one that is up to 0.1 eV per atom above the lowest.", "r²SCAN can give a metal moments that are too large, or that the real one lacks, and can choose the wrong order.", "The moment on Ce is the spin alone, without the orbital moment, which opposes the spin and is usually larger."], "caution": "Some of these results are doubtful; see the notes after them.", "structure": {"cell": {"a": 7.466, "c": 4.075}, "sites": [["Ce", "3f", 0.414, 0, 0], ["Ir", "1a", 0, 0, 0], ["Ir", "2d", "1/3", "2/3", 0.5], ["Sn", "3g", 0.7483, 0, 0.5]], "relaxed_in": "r²SCAN", "starting_structure": "a calculated one from the Materials Project"}, "values": {"magnetic_order": "antiferromagnetic", "kind_of_order_is_decided_in_this_method": false, "net_moment_μB_per_formula_unit": 0.0, "site_moments_μB": {"Ce": [0.75, -0.75, 0.04, -0.04]}, "with_spin_orbit": {"sizes_of_spin_moments_μB": {"Ce": {"from": 0.02, "to": 0.69}}}, "without_it_on_the_same_k_points": {"sizes_of_spin_moments_μB": {"Ce": {"from": 0.02, "to": 0.74}}}, "list_of_orders": [{"order": "spins opposed in 2/3 of the Ce–Ce pairs at 3.90 Å, all at 4.07 Å and none at 7.46 Å (0.5 μB on Ce)", "energy_meV_per_magnetic_atom": -25}, {"order": "the ground state's order (spins opposed in none of the Ce–Ce pairs at 4.07 Å and 2/3 at 7.46 Å)", "energy_meV_per_magnetic_atom": -21}, {"order": "spins opposed in 2/3 of the Ce–Ce pairs at 3.90 Å, all at 4.07 Å and 2/3 at 7.46 Å (0.5 μB on Ce)", "energy_meV_per_magnetic_atom": -16.7}, {"order": "parallel spins", "energy_meV_per_magnetic_atom": -1.6}, {"order": "parallel spins (0.4 μB on Ce)", "energy_meV_per_magnetic_atom": 0}]}, "ground_state": {"method": "r²SCAN", "program": "dft", "energy_above_hull_meV_per_atom": 0}, "notes_on_the_results": {"notes": ["By their coarse meshes of k-points, the list's energies can be several meV off.", "Learned potentials relaxed some other structures of this formula and put them higher, and DFT didn't calculate them, so one may still be lower.", "The magnetic order is undecided, since the states that were compared may fill their orbitals differently. The values are for the one that ends lowest. Spins are parallel out to 4.07 Å, and opposed in 2/3 of the Ce–Ce pairs at 7.47 Å and in none at 8.15 Å. The spins form alternating (100) layers, 6.5 Å apart.", "This is the lowest state found from seven collinear starts. The list's distances and energies, per magnetic atom, are from rougher runs with fewer k-points, on the structure relaxed from parallel spins. With the two compared states relaxed and with the full k-points, this state lies 42 meV per magnetic atom below the state that is the list's zero. The order that is lowest in the list has no final run to set against this one, so the pattern of the opposed spins is in doubt. The list leaves out further states, from +1.6 up. The atoms that count as magnetic here are 1/3 of the Ce.", "In our runs on such 4f spins, the parallel order and the best opposed one mostly lie within a few meV, so a difference this large probably comes from another filling of the 4f orbitals. So the order is in doubt.", "In its magnetic order, a distortion shifts atoms by up to 0.06 Å, which is averaged out in the structure that is given."]}}